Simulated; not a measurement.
{"formula": "Ag3NbS4", "space_group": "P-43m", "property": "lattice thermal conductivity", "of": {"temperature_K": 600}, "method": {"name": "the phonons' Boltzmann equation with three-phonon, four-phonon and isotope scattering, and wave-like tunnelling between branches, on forces from r²SCAN+rVV10", "program": "The DFT code, phono3py 4.13 and FourPhonon 1.3, with our own scripts for the force constants", "known_error": "In our tests near 300 K, some in PBEsol, crystals that were too anharmonic for this method or had imaginary modes came out at 0.3 to 4 times the measured value."}, "notes": ["The crystal is taken as perfectly ordered, and any mixing of its elements on one kind of site, as in a solid solution, would usually lower the conductivity, and greatly if their masses differ widely.", "Wavevectors q are in the reciprocal axes of the conventional cell.", "The remaining notes are on the crystal's structure and ground state.", "r²SCAN+rVV10 puts Cu's and Ag's filled d levels too high, so such a compound's gap is typically 0.6 to 1.1 eV too narrow, and can close."], "caution": "Some of these results are doubtful; see the notes after them.", "structure": {"cell": {"a": 5.988}, "sites": [["Ag", "3c", 0, 0.5, 0.5], ["Nb", "1b", 0.5, 0.5, 0.5], ["S", "4e", 0.2741, 0.2741, 0.2741]], "relaxed_in": "r²SCAN+rVV10", "starting_structure": "a calculated one, made by putting other elements into a structure from the Materials Project or the Crystallography Open Database and relaxing it with the learned potential PET-OMat"}, "values": {"conductivity_W_per_m_K": null}, "ground_state": {"method": "r²SCAN+rVV10", "program": "dft", "energy_above_hull_meV_per_atom": 41, "magnetic_order": "none"}, "notes_on_the_results": {"notes": ["The conductivity isn't settled, since at 600 K the calculated widths of its phonons are on average 9.3% of their frequencies, and we trust this perturbation theory only up to 8%. Without four-phonon scattering, whose calculated rates are unsure once they are so high, the mean width would be 4.8%. The fitted force constants give no imaginary phonon.", "The solution itself came to 0.84 W/(m K), as a mean over directions. That and the figures below may be far off, and count as no values. In our tests, crystals that were too anharmonic mostly came out at 0.4 to 0.9 times their measured conductivities, but CuI at 4 times. The force constants were fitted to the forces in 78 randomly displaced supercells, with Born charges found by perturbation theory with r²SCAN.", "The heat capacity is 1.51 MJ/(m³ K). In displacements as large as classical thermal motion's, the cubic forces are 27% of the harmonic ones. The strongest bonds set that figure, which says little of a loosely held atom. Over all the modes, most of which carry little heat, the phonons' widths are on average 9.3% of their frequencies, and would be 4.8% without four-phonon scattering. Four-phonon collisions make 53% of the scattering of those that carry the heat.", "Half of the heat is carried by phonons below 22 cm⁻¹, and nine tenths below 48, in a spectrum that reaches 397 and whose widest gap runs from 275 to 382. Half is carried by free paths of over 24 nm, in modes that hold 0.52% of the heat capacity. Half is carried by phonons that are faster than 1.6 km/s, and half by those that live longer than 12 ps. These medians follow whichever modes still carry the heat, so more scattering can raise them.", "By frequency, in steps of 10 cm⁻¹ from zero, the shares of the heat are 15, 23, 42, 7, 4 and 6%, with 3% above 60. By branch, counted from the lowest at each wavevector, the first 6 carry 31, 31, 25, 4, 4 and 4%, and the other 18 together 2%.", "These are the 8 modes with the largest shares of the heat on this mesh of 1,331 wavevectors, each with its number of equivalent wavevectors, its frequency, speed and lifetime, and their joint share: branch 3 at q = (1/11, 1/11, 0), ×12, 22 cm⁻¹, 2.9 km/s, 26 ps, 8.6%; branch 3 at q = (1/11, 0, 0), ×6, 19 cm⁻¹, 3.6 km/s, 27 ps, 8.0%; branch 1 at q = (1/11, 0, 0), ×6, 6 cm⁻¹, 1.2 km/s, 150 ps, 5.1%; branch 2 at q = (1/11, 0, 0), ×6, 6 cm⁻¹, 1.2 km/s, 150 ps, 5.1%; branch 1 at q = (1/11, 1/11, 0), ×12, 9 cm⁻¹, 1.2 km/s, 85 ps, 5.0%; branch 2 at q = (2/11, 1/11, 0), ×24, 21 cm⁻¹, 2.5 km/s, 12 ps, 4.5%; branch 2 at q = (1/11, 1/11, 0), ×12, 17 cm⁻¹, 2.2 km/s, 19 ps, 3.6%; branch 3 at q = (1/11, 1/11, 1/11), ×8, 25 cm⁻¹, 2.6 km/s, 21 ps, 3.6%. The modes nearest Γ also stand for the longer waves that the mesh misses, so their shares, and those of the lowest frequencies, depend on the mesh. The four-phonon rates are sampled at random, so the lifetime and share of a mode that is scattered mostly that way can be far off.", "It would be 131% higher without four-phonon scattering, the same with one isotope of each element, and 1% lower by relaxation times, which treat every collision as resisting the flow. The rise without four-phonon scattering is more than those collisions' share suggests, partly since it rests on modes with little other scattering, which are sampled coarsely. Tunnelling between modes gives 18% of it, or 0.15 W/(m K), which is left out of the shares of the heat above. Our own correction for the longest sound waves, which phono3py's mesh samples poorly, gives 13% of the conductivity. In grains of 100 nm, whose walls scatter every phonon, it is 0.64 W/(m K), or 76% as much. That includes 0.15 W/(m K) of tunnelling, which was calculated again with the walls' scattering added to the modes' widths. Of the heat in those grains, tunnelling aside, half is carried below 23 cm⁻¹ and nine tenths below 52, and the lowest three branches carry 82%. Tunnelling isn't calculated again for the mean values without four-phonon scattering and with one isotope of each element, but is held at 0.15 W/(m K).", "By the fitted force constants, the lowest optical mode at Γ is 40 cm⁻¹, with 90% of its kinetic energy on Ag; and the lowest mode of the waves that double the cell, at M, is 12 cm⁻¹, with 85% of its kinetic energy on Ag and 15% on S. Under 40 cm⁻¹ the fit can be off by tens of cm⁻¹, and can hide a weak instability. A mode can be low because its atoms are heavy, so these shares needn't show which atom is held most loosely.", "At 600 K its phonons are strongly damped. Heat then also shifts their frequencies, which is left out, and can change the value by a third or more.", "In its harmonic spectrum, by frozen waves, a mode at Γ or on the zone's boundary is too soft, beside the calculation's noise, to be sure of its frequency or that it's real."]}, "run_times": {"this_property": ["Drawing of randomly displaced supercells: 1 s on 4 vCPUs (AMD EPYC).", "r²SCAN+rVV10 single point, 62 runs: from 6 s (32 atoms, 2×2×2 k-mesh) to 21 s (40 atoms, 18 k-points) on 16 vCPUs, summing to 11 min.", "r²SCAN+rVV10 single point, 20 runs: from 14 s (24 atoms, 2×2×2 k-mesh) to 21 s (24 atoms, 12 k-points) on 4 vCPUs (AMD EPYC), summing to 5.8 min.", "r²SCAN DFPT permittivity and Born charges with their ground state (8 atoms, 5×5×5 k-mesh, further k-points of its own for the field's response): 23 s on 4 vCPUs (AMD EPYC).", "phono3py and FourPhonon, phonon Boltzmann transport with three-phonon scattering and randomly sampled four-phonon processes, after a fit of force constants to given forces (8 atoms, 1,331 three-phonon q-points): 52 s on 16 vCPUs (AMD EPYC).", "Together these used 3.6 vCPU-hours."]}}